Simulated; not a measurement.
{"formula": "Zr2Si", "space_group": "I4/mmm", "property": "relaxed structure and formation energy", "method": {"name": "r²SCAN", "program": "dft", "known_error": "On alloys and other crystals with few anions or none in our tests, it missed measured formation enthalpies by 0.05 eV per atom and volumes by 1.5% on average. Its competing phases and elements may have used any of our builds. Put on one zero, their energies agreed within 0.13 meV per atom in nine of ten, but about one magnetic run in fifty ended in another state."}, "notes": ["A learned potential took the relaxation's first steps, and DFT finished it. No distortion of lower symmetry was looked for, except any that an order of spins or orbitals brings, so the crystal may be unstable against one.", "The hull is built from a list of measured and predicted phases of these elements, in the same method. Most of those were relaxed by a learned potential and then loosely by DFT, which in a few left the potential's cell as it was.", "In our tests the cohesive energies of 22 transition metals missed by 0.4 eV per atom on average, and a compound carries its elements' errors in proportion.", "The states at the Fermi level are averaged over about 0.1 eV.", "A label such as Zr1 counts that element's sites, in the structure's order.", "The formation energy is relative to ω-Zr (lower in r²SCAN than its usual form) and diamond Si."], "structure": {"cell": {"a": 3.911, "c": 15.296}, "sites": [["Zr", "4c", 0, 0.5, 0], ["Zr", "4e", 0, 0, 0.1803], ["Si", "4e", 0, 0, 0.3617]], "relaxed_in": "r²SCAN", "before_relaxation": {"source": "a calculated one from the Alexandria database", "space_group": "I4/mmm", "cell": {"a": 3.922, "c": 15.31}, "sites": [["Zr", "4c", 0, 0.5, 0], ["Zr", "4e", 0, 0, 0.1806], ["Si", "4e", 0, 0, 0.3617]]}}, "values": {"formation_energy_eV_per_atom": -0.728, "energy_above_hull_meV_per_atom": 99, "cohesive_energy_eV_per_atom": 6.08, "band_gap_eV": 0.0, "states_at_fermi_level_per_eV_per_atom": 0.54, "unenhanced_sommerfeld_coefficient_mJ_per_K2_per_mol_of_atoms": 1.28, "density_g_per_cm3": 5.98, "volume_Å3_per_atom": 19.5, "magnetic_order": "none", "dimensions_of_bonding": 3, "is_polar": false, "nearest_neighbours_Å": {"Zr–Si": 2.77, "Zr–Zr": 2.77}, "neighbours": {"Zr1": "8 Zr (4 at 2.77 and 4 at 3.38 Å) and 4 Si at 2.88 Å [distorted cuboctahedron]", "Zr2": "5 Si (1 at 2.77 and 4 at 2.84 Å) and 8 Zr (4 at 3.38 and 4 at 3.49 Å)", "Si": "9 Zr (1 at 2.77, 4 at 2.84 and 4 at 2.88 Å)"}, "shortest_distances_of_other_pairs_Å": {"Si–Si": 3.91}, "lowest_mixture_of_other_formulas": [{"formula": "Zr3Si2", "space_group": "P4/mbm", "share_of_atoms": 0.556, "formation_energy_eV_per_atom": -0.928, "structure_is_from": "the Materials Project"}, {"formula": "Zr3Si", "space_group": "P4_2/n", "share_of_atoms": 0.444, "formation_energy_eV_per_atom": -0.596, "structure_is_from": "the Materials Project"}], "energy_above_that_mixture_meV_per_atom": 53}, "measured": ["Measured on Zr2Si (tetragonal, I4/mcm): band gap 0 eV (metallic, no gap).", "Measured on Zr2Si (C16 tetragonal, I4/mcm): density 5.96 g/cm³.", "Measured on Zr2Si (tetragonal, I4/mcm): density 5.99 g/cm³ (theoretical density).", "Measured on Zr2Si (C16, I4/mcm): density 6 g/cm³.", "Measured on Zr2Si (CuAl2 type, I4/mcm): formation enthalpy -50 kcal/mol (298 K).", "Measured on Zr2Si (I4/mcm): formation enthalpy -208.36 kJ/mol (298 K).", "Measured on Zr2Si (I4/mcm): volume 19.39 Å³/atom (diffraction)."], "notes_on_the_results": {"notes": ["The crystal lies 99 meV per atom above another structure of this formula, a measured one (COD 2310931) in space group I4/mcm. That structure has a formation energy of −0.827 eV per atom and 19.4 Å³ per atom, and is listed with 6 atoms in its primitive cell. On its own mesh of k-points, that structure's gap is zero in r²SCAN.", "No lower state came from starting with parallel or opposed spins."]}, "run_times": {"relaxation_and_ground_state": ["The learned potential PET-MAD, first guess at the structure, which DFT may not use (6 atoms): 11 s on 4 vCPUs (AMD EPYC).", "r²SCAN single point, 11 runs: from 5 s (6 atoms, 392 k-points, light settings) to 17 s (12 atoms, 196 k-points, spin-polarised, light settings) on 4 vCPUs (AMD EPYC), summing to 1.8 min.", "r²SCAN single point, 2 runs (12 atoms, spin-polarised, light settings): 7 s (200 k-points) and 23 s (288 k-points) on 16 vCPUs (AMD EPYC).", "r²SCAN relaxation (6 atoms, 400 k-points, 5 steps): 11 s on 4 vCPUs (AMD EPYC).", "r²SCAN single point with band energies (6 atoms, 400 k-points, bands at 172 k-points): 14 s on 4 vCPUs (AMD EPYC).", "Together these used 18 vCPU-minutes."]}}